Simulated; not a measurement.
{"formula": "RuSbTe", "space_group": "P2_1/c", "property": "point defect", "of": {"defect": "As on Te's site"}, "method": {"name": "r²SCAN supercell at one k-point, searched from several starting structures in PBEsol, corrected for its size, and set against HSE06's band edges", "program": "VASP 6.6.1, with our DFT code for the band edges and the permittivity, and pydefect 0.10.1 for the correction", "known_error": "Twenty-four acceptors' levels were 0.26 eV from measured ones on average, and mostly too deep; formation energies were 0.5 eV off for Schottky and Frenkel pairs, nearly all in halides, and a like calculation of neutral oxygen vacancies was 0.8 eV off."}, "notes": ["Charges from +1 to −1 were calculated, in a supercell of 48 atoms whose images lie 9.8 Å apart. There, at one mean-value k-point, away from Γ, VASP relaxed eight defect structures with PBEsol, and then, with r²SCAN, the best at each charge that the defect held. A relaxation stops, often at its first step in the second functional, once it is predicted to gain under 4 meV more in the first or 8 meV in the second, and that gain is counted. One that runs out of steps may have up to 50 meV left. The size correction (after Kumagai and Oba) uses a static permittivity of 30 to 31 by axis.", "This method can miss carriers that trap themselves on low-spin Co in its oxides, so it may miss one on Ru here, and a shallow level may in truth be deep.", "Only the nearest neighbours are listed, so longer bonds may be left out."], "caution": "The crystal's structure or ground state is in some doubt; see the notes after the results.", "values": {"host_band_gap_eV": 1.07, "stable_charges": [0, -1], "transition_levels": [{"charges": "0/-1", "above_valence_band_eV": 0.01, "below_conduction_band_eV": 1.06, "kind": "shallow acceptor"}], "formation_energy_with_fermi_level_at_valence_band_top_eV": {"0": 0.92, "-1": 0.93}, "formation_energy_with_fermi_level_in_mid_gap_eV": 0.4, "growth_for_these_energies": {"favours_the_defect": "most", "chemical_potentials_from_elements_at_0_K_eV": {"As": -0.77, "Te": -0.65}, "in_equilibrium_with": ["solid RuSb₂ from the Materials Project", "solid RuAsTe from the Materials Project"]}}, "structure": {"cell": {"a": 6.648, "b": 6.565, "c": 6.712, "beta": 113.97}, "sites": [["Ru", "4e", 0.2233, 0.0003, 0.2062], ["Sb", "4e", 0.3591, 0.1396, 0.618], ["Te", "4e", 0.1538, 0.635, 0.3201]], "relaxed_in": "r²SCAN", "starting_structure": "a calculated one from the Materials Project"}, "ground_state": {"method": "r²SCAN", "program": "our DFT code", "energy_above_hull_meV_per_atom": 18, "magnetic_order": "none"}, "notes_on_the_results": {"notes": ["Aligned by the mean electrostatic potential, HSE06's valence-band top lies 0.30 eV below r²SCAN's, and its conduction-band bottom 0.07 eV above r²SCAN's, whose gap is 0.69 eV with the supercell's settings. These values leave out spin–orbit coupling, which hardly changes the ground state's gap. Unless it is said below, a deep level stays put while those edges move, so its depth changes by that edge's shift.", "The level (0/−1) is shallow: no deeper state of its hole was found by a search that began in PBEsol, and a hydrogen-like model with a calculated band mass of 0.72 free-electron masses binds it by roughly 0.011 eV.", "At a charge of −1, it has 3 Ru at 2.51 to 2.54 Å and 1 Sb at 2.79 Å, where Te had 3 Ru at 2.60 Å and 1 Sb at 2.91 Å.", "With the Fermi level less than 0.13 eV below the conduction-band bottom its energy is below zero, so it would form until it had pushed the Fermi level back.", "The remaining notes are on the crystal's structure and ground state.", "The crystal lies 18 meV per atom above another structure of this formula, one from our own calculations in space group P2_1/c too but with its atoms arranged differently.", "Without spin–orbit coupling, a narrow gap in r²SCAN of a compound of Sb, Te, Hg or Tl can be too wide as well as too narrow."]}, "run_times": {"this_property": ["Our DFT code, r²SCAN single point (12 atoms, 32 k-points): 10 s on 4 vCPUs (AMD EPYC).", "Our DFT code, HSE06 single point with band energies (12 atoms, 64 k-points, bands at 4 k-points): 3.8 min on 16 vCPUs (AMD EPYC).", "Our DFT code, HSE06 single point (12 atoms, 64 k-points): 2.6 min on 16 vCPUs (AMD EPYC).", "Our DFT code, r²SCAN single point with band energies (12 atoms, 72 k-points, bands at 4 k-points): 14 s on 4 vCPUs (AMD EPYC).", "Our DFT code, r²SCAN DFPT Γ-point phonons, permittivity and Born charges with their ground state (12 atoms, 96 k-points, further k-points of its own for the field's response): 2.8 min on 16 vCPUs (AMD EPYC).", "pydefect, finite-size charge corrections, 7 runs: 2 to 3 s each on 4 vCPUs (Intel Xeon), summing to 15 s.", "Its runs, timed or not, include those on the perfect crystal, and any on an element, but not those behind its hull of competing phases."]}}